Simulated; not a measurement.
{"formula": "LaFeRhGe2", "space_group": "I-4m2", "property": "surface energy and work function", "of": {"face": "(0 0 1)", "termination": "half a plane of La, with Ge at 1.35 Å beneath it as cut"}, "method": {"name": "r²SCAN on a slab", "program": "dft", "known_error": "In our r²SCAN tests on four faces of Fe and Ni, work functions were 0.25 to 1.0 eV too low, and Fe's mean surface energy matched measurement; other magnets' are untested."}, "notes": ["The slab was started in the crystal's magnetic order, and no other was tried at the face.", "The surface stress is rough: in our test on one face of a metal, it went from 0.8 to 1.9 N/m with the mesh and the thickness.", "The moments are sizes, for each element's outermost atoms, however deep those lie. Each is within a sphere whose radius is about 0.4 of its atom's shortest bond, so a change in that bond at the face changes the value by that alone.", "The cut leaves half of one plane on each side, and a face that ends in a whole plane can have very different values.", "The cut breaks 22.8 La–Ge (3.24 to 3.26 Å), 11.4 La–Fe (3.38 Å), 11.4 La–Rh (3.38 Å) and 5.7 Ge–Ge (2.69 Å) bonds per nm², for the two new faces together.", "The slab is bare and stoichiometric. A learned potential (PET-OMat) chose its cut and starting positions, from which r²SCAN relaxed it. A reconstruction may have been missed, and no other thickness was tried.", "The remaining notes are on the crystal's structure and ground state.", "r²SCAN puts the magnetic metals Cr, Fe and Co too low in energy beside many of their compounds, so one that has been made can seem unstable, most of all where that element is among its competing phases.", "r²SCAN can give a metal moments that are too large, or that the real one lacks, and can choose the wrong order."], "caution": "The crystal's structure or ground state is in some doubt; see the notes after the results.", "values": {"surface_energy_J_per_m2": 1.28, "work_function_eV": 2.18, "tensile_surface_stress_averaged_over_directions_N_per_m": 0.1, "outer_atoms_move_out_from_slab_middle_A": {"La": -0.47}, "moment_within_spheres_of_topmost_atoms_μB": {"Fe": 2.62}, "their_moment_within_spheres_in_the_crystal_μB": {"Fe": 2.9}}, "structure": {"cell": {"a": 4.187, "c": 10.605}, "sites": [["La", "2a", 0, 0, 0], ["Fe", "2c", 0, 0.5, 0.25], ["Rh", "2d", 0, 0.5, 0.75], ["Ge", "4e", 0, 0, 0.3732]], "relaxed_in": "r²SCAN", "starting_structure": "a calculated one, made by putting other elements into a structure from the Materials Project or the Crystallography Open Database and relaxing it with the learned potential PET-OMat", "slab": {"atoms": 20, "thickness_A": 10.6, "surface_cell": {"a": 5.94, "b": 5.9, "gamma": 90.0}}}, "ground_state": {"method": "r²SCAN", "program": "dft", "energy_above_hull_meV_per_atom": 60, "magnetic_order": "antiferromagnetic"}, "notes_on_the_results": {"notes": ["Another cut of this face gives 1.29 J/m², as the mean of its two sides.", "The remaining notes are on the crystal's structure and ground state.", "In its magnetic order, a distortion strains the crystal by up to 0.3%, which is averaged out in the structure that is given."]}, "run_times": {"this_property": ["The learned potential PET-OMat, first guess at the structure, which DFT may not use (10 atoms): 10 s on 4 vCPUs (AMD EPYC).", "The learned potential PET-OMat, screening and relaxations of candidate slabs, 3 runs (at most 96 atoms): from 75 s (1 face) to 3.2 min (12 faces) on 16 vCPUs (AMD EPYC), summing to 7.1 min.", "r²SCAN relaxation in a fixed cell, 6 runs (spin-polarised, cell with vacuum): from 1.8 min (20 atoms, 49 k-points, 4 steps) to 18 min (60 atoms, 20 k-points, 7 steps) on 16 vCPUs, summing to 38 min.", "r²SCAN single point, 10 runs (spin-polarised): from 49 s (20 atoms, 100 k-points, cell with vacuum) to 13 min (60 atoms, 35 k-points, cell with vacuum) on 16 vCPUs, summing to 38 min.", "Together these used 22 vCPU-hours.", "These runs were for 6 cuts of its faces together."]}}